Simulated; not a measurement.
{"material": "amorphous As₁₅Ge₁₃Se₇₂", "nominal_atomic_percent": {"As": 15.0, "Ge": 13.0, "Se": 72.0}, "how_its_cells_were_made": "A learned potential (a NEP) cooled 6 melts of about 100 atoms (starting temperature 1200 K) at 0.7 K/ps, under 0.3 GPa, and another, PET-MAD, annealed them. VASP, in r²SCAN+rVV10 without spin, then relaxed each glass's atoms and volume at 0 K. The melts were cooled under a load, which was chosen to bring six trial glasses near their measured densities. So fast a quench leaves more disorder than a real glass has, and the composition may really crystallise or unmix.", "cell": "Number 3 of 6. One cell's values scatter about the glass's.", "atoms_in_the_cell": {"As": 14, "Ge": 13, "Se": 70}, "structure": {"method": "A learned potential's quench, last relaxed in r²SCAN+rVV10 by our DFT code.", "cubic_cell_side_angstrom": 14.449, "positions_angstrom": {"As": [[10.99, 0.89, 7.68], [8.99, 10.44, 9.95], [12.87, 0.49, 2.91], [2.35, 0.01, 3.73], [4.03, 4.27, 10.47], [5.79, 4.75, 6.1], [9.34, 5.71, 0.14], [5.53, 9.07, 0.49], [11.37, 4.64, 11.69], [7.54, 14.05, 2.67], [14.31, 10.85, 13.2], [13.12, 7.87, 13.32], [3.68, 12.82, 8.38], [8.4, 9.84, 2.68]], "Ge": [[11.84, 4.86, 2.47], [4.04, 13.63, 0.18], [12.34, 4.82, 8.62], [5.49, 9.91, 8.35], [13.11, 4.6, 5.62], [1.95, 9.56, 7.72], [7.64, 2.27, 4.37], [10.14, 9.78, 6.93], [13.46, 9.03, 7.31], [6.99, 8.76, 5.23], [9.75, 14.14, 10.89], [6.02, 1.37, 12.58], [5.48, 5.85, 12.81]], "Se": [[1.0, 3.03, 10.67], [1.17, 0.74, 9.93], [0.24, 5.88, 4.36], [9.52, 0.86, 12.98], [9.53, 12.55, 2.84], [5.11, 8.3, 6.6], [2.59, 14.1, 12.77], [6.41, 4.84, 10.88], [8.89, 3.42, 6.08], [11.14, 9.07, 12.57], [5.41, 4.31, 0.18], [12.14, 14.27, 10.72], [10.42, 6.6, 3.16], [2.81, 10.3, 5.64], [7.33, 10.63, 0.67], [12.24, 13.46, 8.54], [11.72, 6.13, 6.76], [12.94, 14.29, 5.22], [7.0, 7.74, 3.11], [3.48, 5.69, 8.6], [8.06, 2.61, 12.36], [12.91, 8.96, 5.0], [11.47, 10.8, 5.24], [3.37, 11.39, 0.75], [11.54, 8.97, 8.68], [0.12, 11.01, 8.11], [3.55, 4.23, 6.77], [0.75, 7.47, 7.73], [10.85, 12.82, 0.88], [8.83, 7.87, 6.43], [7.22, 10.99, 4.51], [5.79, 12.09, 7.47], [4.02, 0.6, 2.09], [8.57, 1.76, 2.25], [8.86, 0.5, 8.83], [0.32, 8.89, 11.88], [1.45, 0.68, 7.64], [0.91, 11.84, 5.32], [8.91, 11.56, 7.84], [13.73, 9.43, 0.62], [13.99, 3.49, 7.53], [10.51, 3.71, 9.63], [12.07, 11.25, 12.36], [0.59, 1.54, 3.0], [9.57, 6.17, 12.22], [13.79, 2.73, 12.28], [6.98, 3.13, 7.45], [11.12, 4.0, 0.41], [4.29, 10.33, 13.29], [3.46, 9.64, 9.55], [5.8, 0.71, 10.3], [3.27, 6.07, 11.92], [11.74, 3.25, 4.22], [8.48, 12.22, 11.49], [12.98, 12.69, 1.88], [10.57, 14.17, 5.58], [0.32, 2.16, 14.36], [7.2, 0.04, 5.06], [4.2, 2.69, 13.45], [4.65, 13.14, 10.63], [14.13, 5.32, 2.13], [10.51, 7.65, 1.01], [5.63, 3.5, 4.04], [6.89, 9.21, 10.1], [0.62, 14.29, 14.08], [13.03, 6.02, 10.54], [6.83, 7.7, 13.41], [1.43, 12.36, 3.06], [3.79, 0.53, 7.39], [6.32, 13.82, 13.88]]}}, "density": {"method": "The volume that VASP's r²SCAN+rVV10 gave after the learned potential's quench.", "known_error": "It was about 4% under the measured density in 32 chalcogenide glasses and films.", "g_per_cm3": 4.14}, "thermal_conductivity": {"method": "Calculated by the harmonic theory of Allen and Feldman, in r²SCAN+rVV10 without spin, by our plane-wave PAW DFT code. That relaxed the cell's atoms again at its volume, to 0.003 eV/Å, and found its force constants by perturbation theory, at 300 eV and Γ. They were interpolated to 4×4×4 wavevectors, with the long-ranged forces of the Born charges. A mode's diffusivity sums its couplings to the others by the heat flux, and we gave that sum's delta function a Gaussian's standard deviation of 0.4 meV, which is four spacings of the lower half of the modes. The modes have Bose–Einstein statistics, and the structure is frozen at every temperature. Anharmonicity, the long free paths of sound waves, any electrons' heat and a film's interfaces are left out.", "known_error": "It usually reads low, and it failed its check on changes. For about 35 chalcogenide glasses and films at room temperature, it gave a median of about 0.75 of the measured value, and 0.6 to 1.15 for eight in ten. Most bulk selenides read about 0.7, as did Ge₂Sb₂Te₅, the best-measured film, while one laboratory's films and two Te-rich glasses mostly read high. It followed the changes among bulk Ge–Ga–Se glasses, but among like tellurides it did worse than assuming none. Other temperatures are unchecked, and many such glasses soften or crystallise below 600 K.", "cautions": ["Some of these results are doubtful; see the notes after them."], "at_300_k_w_per_m_k": 0.124, "along_x_y_and_z_at_300_k_w_per_m_k": [0.13, 0.106, 0.135], "by_temperature_w_per_m_k": {"100 K": 0.11, "150 K": 0.117, "200 K": 0.121, "250 K": 0.123, "300 K": 0.124, "400 K": 0.125, "500 K": 0.125, "600 K": 0.125}, "notes_on_the_results": {"cautions": ["In this cell, some interpolated modes away from Γ are imaginary, and are left out."]}}, "dielectric_response": {"method": "Perturbation theory in r²SCAN+rVV10 by our DFT code, on one shifted k-point, with the ions' part from the harmonic modes at Γ. One soft mode can dominate that part in a cell.", "known_error": "These weren't checked against measurements, and defect levels in a quenched cell's gap can inflate them. In 99 chalcogenide cells the electronic constant was a median 6% above that of a method in VASP, and the static one 9%.", "electronic_dielectric_constant": 6.64, "static_dielectric_constant": 12.1, "mean_born_charges_e": {"As": 1.67, "Ge": 2.32, "Se": -0.77}}, "run_times": ["r²SCAN+rVV10 relaxation, perturbation theory with a field and Allen–Feldman sums in our DFT code (97 atoms): 1,245 s on 16 vCPUs (AMD EPYC)."]}